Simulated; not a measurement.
{"formula": "Sr6FeIr2O12", "space_group": "C2/m", "property": "lattice thermal conductivity", "of": {"temperature_K": 600}, "method": {"name": "the phonons' Boltzmann equation with three-phonon, four-phonon and isotope scattering but none by electrons or spins, and wave-like tunnelling between branches, on forces from r²SCAN+U", "program": "The DFT code, phono3py 4.13 and FourPhonon 1.3, with our own scripts for the force constants", "known_error": "In our tests near 300 K, some in PBEsol, crystals that were too anharmonic for this method or had imaginary modes came out at 0.3 to 4 times the measured value."}, "notes": ["The crystal is taken as perfectly ordered, and any mixing of its elements on one kind of site, as in a solid solution, would usually lower the conductivity, and greatly if their masses differ widely.", "The forces are those of the ferromagnetic state that was calculated, at 0 K. Heat that the spins carry is left out, and so is their scattering of phonons. That scattering would lower the lattice's part, above all where the spins are disordered. In r²SCAN+U the crystal has no gap, or one of under 0.1 eV. Heat that electrons carry, which is most of a good metal's, is left out, and so is their scattering of phonons. In our test, InAs, InSb and black phosphorus, whose calculated gaps are under 0.1 eV, came within 13% of their measured conductivities. Cu, TiC and θ-TaN came within 15% of the lattice's part in published calculations that have that scattering, but W was 4 times as high. Al was about 2 to 3.5 times as high as published even without it. TiN, HfN, TaC and NbC, which were checked for their high values, were 4 to 9 times as high as published lattice parts.", "An element's sites are numbered in the order in which the structure lists them.", "The supercells' electrons are smeared by 0.2 eV, which weakens any anomaly that comes from the Fermi surface.", "Wavevectors q are in the reciprocal axes of the conventional cell.", "The values leave out spin–orbit coupling.", "The remaining notes are on the crystal's structure and ground state.", "The magnetic orders were compared without spin–orbit coupling, which is strong on Ir, and can change which is lowest.", "r²SCAN+U can choose the wrong magnetic order, or give one to a crystal that really has none."], "caution": "Some of these results are doubtful; see the notes after them.", "values": {"conductivity_W_per_m_K": null}, "structure": {"cell": {"a": 16.605, "b": 5.529, "c": 6.891, "beta": 113.67}, "sites": [["Sr", "4i", 0.1141, 0, 0.7074], ["Sr", "4i", 0.2112, 0, 0.2919], ["Sr", "4i", 0.452, 0, 0.7115], ["Fe", "2a", 0, 0, 0], ["Ir", "4i", 0.3326, 0, 1], ["O", "4e", 0.25, 0.25, 0], ["O", "4i", 0.0538, 0, 0.3226], ["O", "4i", 0.2807, 0, 0.6768], ["O", "4i", 0.3884, 0, 0.3221], ["O", "8j", 0.0846, 0.2533, 0.0006]], "relaxed_in": "r²SCAN+U (U = 2.5 eV on Fe)", "starting_structure": "a guess, made by putting other elements into another crystal's structure, and relaxing or resizing it with learned potentials"}, "ground_state": {"method": "r²SCAN+U", "program": "dft", "energy_above_hull_meV_per_atom": 0, "magnetic_order": "ferromagnetic", "kind_of_order_is_decided_in_this_method": false}, "notes_on_the_results": {"notes": ["The conductivity isn't settled, since at 600 K the calculated widths of its phonons are on average 8.2% of their frequencies, and we trust this perturbation theory only up to 8%. The fitted force constants give no imaginary phonon.", "The solution itself came to 1.60 W/(m K), as a mean over directions. That and the figures below may be far off, and count as no values. In our tests, crystals that were too anharmonic mostly came out at 0.4 to 0.9 times their measured conductivities, but CuI at 4 times. The force constants were fitted to the forces in 70 randomly displaced supercells, without the long-range forces of Born charges, which need a gap.", "By direction, the solution came to 1.47 W/(m K) along a, 1.77 along b and 1.52 along c, and its principal values are 1.46, 1.56 and 1.77. The lowest lies 16° from a.", "The heat capacity is 2.85 MJ/(m³ K). In displacements as large as classical thermal motion's, the cubic forces are 22% of the harmonic ones. The strongest bonds set that figure, which says little of a loosely held atom. Over all the modes, most of which carry little heat, the phonons' widths are on average 8.2% of their frequencies. Four-phonon collisions make 22% of the scattering of those that carry the heat.", "Half of the heat is carried by phonons below 54 cm⁻¹, and nine tenths below 217, in a spectrum that reaches 773. Half is carried by free paths of over 11 nm, in modes that hold 0.44% of the heat capacity. Half is carried by phonons that are faster than 3.0 km/s, and half by those that live longer than 3.2 ps. These medians follow whichever modes still carry the heat, so more scattering can raise them.", "By frequency, in steps of 100 cm⁻¹ from zero, the shares of the heat are 79, 10, 2, 3, 0 and 2%, with 3% above 600. By branch, counted from the lowest at each wavevector, the first 6 carry 23, 27, 24, 3, 2 and 1%, and the other 57 together 21%.", "These are the 8 modes with the largest shares of the heat on this mesh of 294 wavevectors, each with its number of equivalent wavevectors, its frequency, speed and lifetime, and their joint share: branch 3 at q = (0, 0, 1/7), ×2, 45 cm⁻¹, 5.8 km/s, 8.8 ps, 4.4%; branch 3 at q = (1/3, 0, 0), ×2, 41 cm⁻¹, 5.5 km/s, 9.5 ps, 4.2%; branch 3 at q = (1/3, 0, −1/7), ×2, 45 cm⁻¹, 5.4 km/s, 8.1 ps, 3.7%; branch 2 at q = (0, 0, 1/7), ×2, 23 cm⁻¹, 3.0 km/s, 25 ps, 3.4%; branch 1 at q = (0, 0, 1/7), ×2, 23 cm⁻¹, 3.0 km/s, 22 ps, 3.0%; branch 3 at q = (0, 1/7, 0), ×2, 48 cm⁻¹, 5.3 km/s, 5.1 ps, 2.8%; branch 3 at q = (0, 1/7, 1/7), ×4, 64 cm⁻¹, 5.0 km/s, 3.2 ps, 2.4%; branch 2 at q = (1/3, 0, 0), ×2, 27 cm⁻¹, 3.5 km/s, 12 ps, 2.1%. The modes nearest Γ also stand for the longer waves that the mesh misses, so their shares, and those of the lowest frequencies, depend on the mesh. The four-phonon rates are sampled at random, so the lifetime and share of a mode that is scattered mostly that way can be far off.", "It would be 24% higher without four-phonon scattering, the same with one isotope of each element, and the same by relaxation times, which treat every collision as resisting the flow. Tunnelling between modes gives 33% of it, or 0.53 W/(m K), which is left out of the shares of the heat above. Our own correction for the longest sound waves, which phono3py's mesh samples poorly, gives 12% of the conductivity. In grains of 100 nm, whose walls scatter every phonon, it is 1.42 W/(m K), or 89% as much. That includes 0.53 W/(m K) of tunnelling, which was calculated again with the walls' scattering added to the modes' widths. Of the heat in those grains, tunnelling aside, half is carried below 62 cm⁻¹ and nine tenths below 302, and the lowest three branches carry 69%. With tunnelling, the conductivity within such a grain is 1.31 W/(m K) along a, 1.64 along b and 1.29 along c. Tunnelling isn't calculated again for the mean values without four-phonon scattering and with one isotope of each element, but is held at 0.53 W/(m K).", "By the fitted force constants, the lowest optical mode at Γ is 76 cm⁻¹, with 54% of its kinetic energy on Sr (29% on Sr2 and 23% on Sr1) and 33% on O (11% on O1); and the lowest mode of the waves that double the cell, at the zone-boundary point q = (1, 0, 0), is 46 cm⁻¹, with 84% of its kinetic energy on O (57% on O1 and 25% on O5) and 11% on Ir. A mode can be low because its atoms are heavy, so these shares needn't show which atom is held most loosely.", "At 600 K its phonons are strongly damped. Heat then also shifts their frequencies, which is left out, and can change the value by a third or more. This cell is nearly made up of copies of a smaller one, whose branches it folds together, so tunnelling's share isn't settled. In our test, on structures that a learned potential relaxed and with its forces, practically pure MgO, Si and AlN in cells of 16 to 64 atoms got 11 to 25% less conductivity than in their own cells, and up to 22% of it counted as tunnelling, against under 1%.", "A separate calculation of its harmonic spectrum, by frozen waves, found no imaginary mode at its own wavevectors.", "The remaining notes are on the crystal's structure and ground state.", "The magnetic order is undecided, since the lowest states are too close to rank with confidence.", "The crystal comes out as a metal with its U, which suits insulators: a U favours moments, and an order of charges or orbitals that would open a gap can be missed.", "Spin–orbit coupling takes the ground state's density of states at the Fermi level from 0.07 to 0.20 per eV per atom."]}, "run_times": {"this_property": ["Drawing of randomly displaced supercells: 3 s on 4 vCPUs (AMD EPYC).", "r²SCAN+U single point, 74 runs (spin-polarised): from 45 s (63 atoms, 18 k-points) to 5.5 min (105 atoms, 40 k-points) on 16 vCPUs, summing to 2.5 h.", "phono3py and FourPhonon, phonon Boltzmann transport with three-phonon scattering and randomly sampled four-phonon processes, after a fit of force constants to given forces (21 atoms, 294 three-phonon q-points): 9.2 min on 16 vCPUs (AMD EPYC).", "Together these used 43 vCPU-hours."]}}